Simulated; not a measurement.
{"formula": "HgPuCl6", "space_group": "C2/m", "property": "relaxed structure and formation energy", "method": {"name": "r²SCAN+rVV10", "program": "dft", "known_error": "On compounds of Pa to Cm in our tests, with or without rVV10, it missed over 50 measured formation enthalpies by 0.07 to 0.08 eV per atom and 147 volumes by 2.2% on average."}, "notes": ["A learned potential took the relaxation's first steps, and DFT finished it. No distortion of lower symmetry was looked for, except any that an order of spins or orbitals brings, so the crystal may be unstable against one.", "The values with spin–orbit coupling rest on a further run, with no atom moved and the spins started along c. All the others leave it out. With Pa to Cm we haven't tested the coupling's effect on the formation energy against measurement, and it can differ much between functionals and between programs.", "The hull is built from a list of measured and predicted phases of these elements, in the same method. Most of those were relaxed by a learned potential and then loosely by DFT, which in a few left the potential's cell as it was.", "In our tests the cohesive energies of Th to Cm missed by up to 1 eV per atom.", "The density takes Pu's mass number as 244.", "A label such as Cl1 counts that element's sites, in the structure's order.", "Our list of phases has no other structure of this formula, so none was compared.", "A partly filled 5f shell has several states in r²SCAN, and a calculation can end in one that is up to 0.1 eV per atom above the lowest, with another gap and another ranking of the magnetic orders.", "The moments on plutonium are the spins alone, without the orbital moment, which opposes the spin and is usually as large or larger. The real moments on plutonium, and their order, may be quite different, or they may vanish.", "Plutonium has no stable isotope, so this crystal is radioactive.", "r²SCAN+rVV10 can choose the wrong magnetic order, or give one to a crystal that really has none."], "caution": "Some of these results are doubtful; see the notes after them.", "structure": {"cell": {"a": 6.58, "b": 10.872, "c": 6.57, "beta": 108.75}, "sites": [["Hg", "2a", 0, 0, 0], ["Pu", "2d", 0, 0.5, 0.5], ["Cl", "4i", 0.2586, 0, 0.7376], ["Cl", "8j", 0.2498, 0.1656, 0.2476]], "relaxed_in": "r²SCAN+rVV10", "before_relaxation": {"source": "a calculated one from the Alexandria database", "space_group": "C2/m", "cell": {"a": 6.723, "b": 12.258, "c": 6.716, "beta": 110.09}, "sites": [["Hg", "2a", 0, 0, 0], ["Pu", "2d", 0, 0.5, 0.5], ["Cl", "4i", 0.2682, 0, 0.7295], ["Cl", "8j", 0.2493, 0.1484, 0.248]]}}, "values": {"formation_energy_eV_per_atom": -1.601, "energy_above_hull_meV_per_atom": 61, "cohesive_energy_eV_per_atom": 3.14, "band_gap_eV": 1.06, "gap_is_direct": false, "least_direct_gap_eV": 1.19, "density_g_per_cm3": 4.91, "volume_Å3_per_atom": 27.82, "magnetic_order": "ferromagnetic", "kind_of_order_is_decided_in_this_method": false, "net_moment_μB_per_formula_unit": 4.0, "formation_energy_with_spin_orbit_eV_per_atom": -1.611, "band_gap_with_spin_orbit_eV": 1.1, "dimensions_of_bonding": 2, "is_polar": false, "nearest_neighbours_Å": {"Pu–Cl": 2.56, "Hg–Cl": 2.62}, "neighbours": {"Hg": "6 Cl (4 at 2.62 and 2 at 2.78 Å) [HgCl₆ octahedron, angles 87 to 93°]", "Pu": "6 Cl (2 at 2.56 and 4 at 2.64 Å) [PuCl₆ octahedron, angles 86 to 94°]", "Cl1": "1 Pu at 2.56 Å and 1 Hg at 2.78 Å", "Cl2": "1 Hg at 2.62 Å and 1 Pu at 2.64 Å"}, "shortest_distances_of_other_pairs_Å": {"Hg–Pu": 3.83}, "lowest_mixture_of_other_formulas": [{"formula": "PuCl4", "space_group": "C2/c", "share_of_atoms": 0.625, "formation_energy_eV_per_atom": -2.151, "structure_is_by_analogy": true}, {"formula": "HgCl2", "space_group": "Pnma", "share_of_atoms": 0.375, "formation_energy_eV_per_atom": -0.845, "structure_is_from": "the Materials Project"}], "energy_above_that_mixture_meV_per_atom": 61}, "notes_on_the_results": {"notes": ["The lowest orders that were compared lie within 1 meV per magnetic atom of each other, so in this method the crystal would order only below about 10 K, if at all, unless other pairs of spins couple more strongly.", "Through its 6 Cl, Hg shares edges with 2 Pu, and corners with 2 Pu. Through its 6 Cl, Pu shares edges with 2 Hg, and corners with 2 Hg.", "The strongest bonds, judged by their lengths, form layers, and the shortest contact between those is Cl–Cl at 3.64 Å.", "The formation energy is relative to solid Hg, distorted δ-Pu (not its usual form, antiferromagnetic in r²SCAN+rVV10, unlike the real metal) and Cl₂ molecules.", "The magnetic order is undecided, since the lowest states are too close to rank with confidence.", "The band gap is indirect, from the zone-boundary point k = (0, 0, 0.5) to a point near k = (0.46, 0, −0.54). Both edges of the gap belong to the majority spin. The least direct gap within one spin lies at the zone-boundary point k = (0.5, 0.5, 0). r²SCAN puts the filled 5f levels of plutonium too high and the empty ones too low, so the real gap may be much wider than r²SCAN's, as it was by 1.5 to 2 eV in our tests of three dioxides. Here k is in the reciprocal axes of the conventional cell."]}, "run_times": {"relaxation_and_ground_state": ["The learned potential PET-OMat, first guess at the structure, which DFT may not use (8 atoms): 9 s on 4 vCPUs (AMD EPYC).", "r²SCAN+rVV10 single point, 5 runs (8 atoms, spin-polarised): from 34 s (45 k-points, light settings) to 75 s (36 k-points) on 4 vCPUs (Intel Xeon), summing to 3.8 min.", "r²SCAN+rVV10 single point, 12 runs (spin-polarised, light settings): from 10 s (16 atoms, 30 k-points) to 59 s (16 atoms, 72 k-points) on 16 vCPUs, summing to 5.7 min.", "r²SCAN+rVV10 relaxation, 4 runs (spin-polarised): from 40 s (8 atoms, 45 k-points, 2 steps) to 4.0 min (8 atoms, 36 k-points, 15 steps) on 16 vCPUs (Intel Xeon), summing to 7.8 min.", "r²SCAN+rVV10 single point with band energies, 2 runs (8 atoms, 192 k-points, spin-polarised): 35 s (bands at 23 k-points) and 37 s (bands at 84 k-points) on 16 vCPUs (Intel Xeon).", "r²SCAN+rVV10 single point with band energies (8 atoms, 3×3×3 k-mesh, bands at 19 k-points, spin-polarised): 71 s on 4 vCPUs (Intel Xeon).", "r²SCAN+rVV10+SOC single point with band energies (8 atoms, 3×3×3 k-mesh, bands at 19 k-points): 62 s on 16 vCPUs (Intel Xeon).", "Together these used 4.5 vCPU-hours."]}}